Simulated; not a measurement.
{"formula": "BaNpCl6", "space_group": "R-3", "property": "magnetic ordering temperature, exchange couplings and magnons", "method": {"name": "r²SCAN+U (U = 1 eV on Np) fit to collinear orders' energies, with a classical Monte Carlo", "program": "The DFT code and UppASD 6.0.2", "known_error": "Our tests had too few crystals with such spins to give its error."}, "notes": ["These values belong to the calculated collinear order, which may well not be the real one, and another order would have others.", "The couplings are from the energies of collinear orders, with the relaxed crystal held. 10 runs were made, in cells of up to 32 atoms. The k-meshes have 12 to 25 points.", "The remaining notes are on the crystal's structure and ground state.", "The ground state's moments on neptunium are the spins alone, without the orbital moments that spin–orbit coupling brings. The real moments on neptunium, and their order, may be quite different, or they may vanish.", "With spin–orbit coupling a gap in r²SCAN+U is usually too narrow, so it needn't be nearer the real one than the gap without.", "r²SCAN+U can choose the wrong magnetic order, or give one to a crystal that really has none."], "caution": "Some of these results are doubtful; see the notes after them.", "values": {"curie_temperature_K": null}, "structure": {"cell": {"a": 6.878, "c": 19.607}, "sites": [["Ba", "3a", 0, 0, 0], ["Np", "3b", 0, 0, 0.5], ["Cl", "18f", 0.0342, 0.3262, 0.4228]], "relaxed_in": "r²SCAN+U (U = 1 eV on Np)", "starting_structure": "a calculated one from the Alexandria database"}, "ground_state": {"method": "r²SCAN+U", "program": "dft", "energy_above_hull_meV_per_atom": 2, "magnetic_order": "ferromagnetic", "kind_of_order_is_decided_in_this_method": false}, "notes_on_the_results": {"notes": ["Because of the f moments of Np, none of the figures below is given as a value.", "They are fitted to E = −Σ J e·e over pairs of unit vectors, so a positive J favours parallel spins. There are 2 couplings, out to 7.6 Å, which take in those of longer bonds. The fit misses the energies by 0.00 meV per spin, where those energies span 0.04 meV per spin. The spins are Np 3.0 μB, by the orders' net moments. Spin–orbit coupling is left out, and the functional describes the f moments of Np badly, so what follows may be far from the truth.", "No coupling reaches 0.01 meV, so its spins are as good as free, and there are no values.", "The remaining notes are on the crystal's structure and ground state.", "The magnetic order is undecided, since the lowest states are too close to rank with confidence.", "The gap depends on the order: in r²SCAN+U and on the same k-points, another state, with opposed spins and no net moment, has a gap that is 0.05 eV wider."]}, "run_times": {"this_property": ["r²SCAN+U single point, 8 runs (spin-polarised): from 26 s (16 atoms, 18 k-points) to 1.9 min (32 atoms, 12 k-points) on 16 vCPUs, summing to 8.1 min.", "r²SCAN+U single point, 2 runs (16 atoms, 25 k-points, spin-polarised): 51 to 72 s each on 4 vCPUs (Intel Xeon).", "Together these used 2.3 vCPU-hours."]}}